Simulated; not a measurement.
{"title": "2 N (adatoms) → N₂(g), at two adatoms in neighbouring hollows (bare N and bare N) on Al₀.₂₅Ga₀.₇₅N(0001) with N adatoms", "sort": "desorption of a group V dimer", "process": "epitaxy on Al₀.₂₅Ga₀.₇₅N from the vapour, or its doping, pretreatment or contamination", "equation": "2 N (adatoms) → N₂(g)", "surface": "Al₀.₂₅Ga₀.₇₅N(0001) with N adatoms: the face that ends in Ga, with one adatom to four top atoms. One is moved from the 2×2 pattern to the hollow beside another, at a cost that isn't counted. It is clean. The site is two adatoms in neighbouring hollows (N and N), which are bare.", "series": [{"series": "desorption of a group V dimer, as the crystal changes (reaction: 2 N (adatoms) → N₂(g); face: (0001) with N adatoms; cover of the other sites: none; at two adatoms in neighbouring hollows (bare N and bare N))", "what_changes": "the crystal", "here": "Al₀.₂₅Ga₀.₇₅N"}], "method": {"slab": "The slab has 8 atomic layers, and was built at the weighted mean of the r²SCAN+rVV10 lattice constants of GaN and AlN. Its atoms are in one fixed random arrangement, apart from the site's, and other arrangements would give other values. Its lowest two layers are held, as is the underside's ending of H on three dangling bonds in four and BF₃ on the fourth. The top's reconstruction and cover were chosen, and weren't tested against others. For this record DFT relaxed all but the 45 held atoms of the slab's 120 (Al₁₂Ga₃₆B₃N₅₁H₉F₉), in a periodic cell of 10.94 by 10.94 Å at 120° (1.04 nm²) that is 27.5 Å high.", "dft": "Plane-wave PAW DFT in our DFT code, with a cutoff of 570 eV (around which the plane waves fade out), a 2×2 mesh of k-points shifted from Γ by 0.5 and 0.5 of a step, Gaussian smearing of 0.02 eV and a dipole correction. Each gas is one molecule in a box, at the same cutoff. Structures were converged on r²SCAN+rVV10's own forces, to 0.03 eV/Å unless a doubt says otherwise, by our optimiser, in which a learned potential only chooses the next point. Each energy is then a single point with a search for lower electronic states, magnetic ones included. The values in HSE06-D3(BJ), rev-vdW-DF2 and RPBE are such single points on r²SCAN+rVV10's structures, and not those methods' own minima or saddles. RPBE has no dispersion term, so can put a state that dispersion binds, as it does a large adsorbed molecule, far too high.", "search": "Paths were searched with the potential PET-MAD (PET-MAD-S 1.6, learned from r²SCAN without spin), with D3(BJ) added. From 1 choice of reacting atoms it relaxed 283 poses with the bonds half made, tried to climb from 1 of them to saddles, and drove the bonds from 30 other starts, and found 14 paths, repeats included. 2 of the lowest paths were then tried in DFT. The record gives one that runs downhill from the gas if there is one, and otherwise the lowest, preferring those without side reactions. Each saddle has a negative curvature in DFT, and was followed down on both sides. A lower path, or another reaction altogether, may exist.", "zero_point_terms": "They are harmonic, from the vibrations of 16 atoms at and around the reacting bonds, with all the others held. Each is for r²SCAN+rVV10's own states, and needn't suit a method whose value is between others."}, "known_errors": ["This sort of step hasn't been checked against measurements. Where 17 of our saddles' energies from the gas were set against experiments, mostly for small molecules on silicon and metals, r²SCAN+rVV10 was off by 0.38 eV on average (70% of their mean size), and too low in 16. On the same structures the error was 0.30 eV (55%) in rev-vdW-DF2, 0.28 eV (51%) in RPBE.", "In 94 random steps of this kind, a second search with two to four times the tries found a path more than 0.1 eV lower, or one with no barrier, in 6, where barriers averaged 1.0 eV. Six slower ones hadn't ended, and neither search can find a mechanism that wasn't among its routes.", "On our structures, mostly of non-metals, VASP's single points repeated 133 of r²SCAN+rVV10's barriers to 0.008 eV on average (1% of their mean size), and 159 reaction energies to 0.012 eV (1%). A finer k-mesh moved such values by under 0.01 eV on average (under 1%), and by 0.17 eV at most.", "Energies are electronic ones, extrapolated to no smearing, with no zero-point, thermal or entropy terms and no spin–orbit coupling. They hold for this slab and coverage, and the slab's size wasn't varied for this case."], "doubts": ["Some of these results are doubtful; see the notes after them."], "reacting_bonds": {"site_and_mechanism": "the two atoms leave together", "bonds_to_form": ["N118–N120"], "bonds_to_break": ["N118–Ga6", "N118–Al7", "N118–Ga10", "N120–Ga4", "N120–Ga6", "N120–Ga8"]}, "outcome": "Three saddles were found on the path. After that the atoms had to be dragged into the product's bonding, and fell out of it when they were let go, so the path's end is no minimum.", "values": [{"quantity": "barrier", "definition": "The energy of saddle 2 less that of the surface before the step. It's the path's largest rise from a minimum to a later saddle. The path itself starts 0.59 eV above the latter, and no barrier between those two was calculated.", "eV": {"r²SCAN+rVV10": 2.5, "HSE06-D3(BJ)": 2.75, "rev-vdW-DF2": 2.27, "RPBE": 2.26}, "agreement": "The slab's 3 methods with dispersion span 0.48 eV, or 19% of r²SCAN+rVV10's value.", "zero_point_term_to_add_eV": {"r²SCAN+rVV10": -0.08}}, {"quantity": "reaction energy", "definition": "The energy of the products apart less that of the surface before the step. It's negative where the step releases energy. The surface after was relaxed from this path's end, and may not be in its lowest form.", "eV": {"r²SCAN+rVV10": 0.46, "HSE06-D3(BJ)": 0.45, "rev-vdW-DF2": -0.06, "RPBE": -0.54}, "agreement": "The slab's 3 methods with dispersion disagree on the sign, and span 0.52 eV, or 113% of r²SCAN+rVV10's value. RPBE, without dispersion, has the opposite sign to r²SCAN+rVV10.", "zero_point_term_to_add_eV": {"r²SCAN+rVV10": -0.09}}, {"quantity": "reaction energy to the lowest product found", "definition": "The same equation's energy, to the lowest product found, which DFT relaxed from a like state that this or another case had reached on the same face. This case's series take this value.", "eV": {"r²SCAN+rVV10": 0.26, "HSE06-D3(BJ)": 0.24, "rev-vdW-DF2": -0.24, "RPBE": -0.72}, "agreement": "The slab's 3 methods with dispersion disagree on the sign, and span 0.50 eV, or 192% of r²SCAN+rVV10's value. RPBE, without dispersion, has the opposite sign to r²SCAN+rVV10."}], "rate_constants": {"about": "log₁₀ of rates in s⁻¹ over one saddle at one site, by harmonic transition-state theory. Each takes its method's energies, and r²SCAN+rVV10's quantum vibrations of the atoms that the zero-point terms cover, with those under 50 cm⁻¹ raised to that. The spread is that of the methods with dispersion. It isn't the whole error, since tunnelling, other paths, anharmonic motion and the other atoms' entropy are left out. None is given where a barrier is too low for the theory, or from a molecule that the method binds by under 3kT. They haven't been checked against measurements, and aren't rates of growth or etching.", "tables": [{"of": "From the surface before the step over saddle 2.", "rates": [{"celsius": 700, "log10_per_second": {"r²SCAN+rVV10": 0.7, "HSE06-D3(BJ)": -0.5, "rev-vdW-DF2": 2.0, "RPBE": 2.0}, "spread_in_decades": 2.5}, {"celsius": 900, "log10_per_second": {"r²SCAN+rVV10": 2.9, "HSE06-D3(BJ)": 1.9, "rev-vdW-DF2": 4.0, "RPBE": 4.0}, "spread_in_decades": 2.1}, {"celsius": 1100, "log10_per_second": {"r²SCAN+rVV10": 4.5, "HSE06-D3(BJ)": 3.6, "rev-vdW-DF2": 5.4, "RPBE": 5.4}, "spread_in_decades": 1.8}]}]}, "notes": ["Where two minima follow each other on the path, the saddle between them wasn't located. They can differ in conformation or in bonding.", "rev-vdW-DF2's values are less sure, since the program warned of saddle 2 (unconfirmed state)."], "states": {"about": "All of these are r²SCAN+rVV10's, unless a key names another method. An atom's number is its place in the cell, and a bonded neighbour is any atom within about 1.3 times the sum of the covalent radii, which at a saddle can be a mere contact. Energies count from the surface before the step, with any arriving gas far away. An imaginary wavenumber is from DFT's curvature along a direction that the optimiser's model gave, so its size is a lower limit. Stiff vibrations are the harmonic ones above 1300 cm⁻¹, of the atoms around the reacting bonds alone. Atoms' moments are Hirshfeld's. A slab's gap and edges are those of the whole thin slab at its k-points, surface states and underside included, so they aren't the material's own. Those points omit Γ, so they can overstate even the slab's gap, and serve only to compare states. Where a molecule has no bound empty level, its LUMO is a state of its box. The dipole is the whole cell's, and is positive where its positive end is on top.", "in_order": [{"state": "the surface before the step", "is": "a minimum", "energy_eV": 0.0, "lengths_Å": {"N118–N120": 3.4, "N118–Ga6": 1.95, "N118–Al7": 1.86, "N118–Ga10": 1.94, "N120–Ga4": 1.91, "N120–Ga6": 1.97, "N120–Ga8": 1.95}, "bonded_neighbours_Å": {"Ga4": "N120 1.91, N16 1.93, N18 1.98, N14 2.27", "Ga6": "N118 1.95, N120 1.97, N20 2.05, N16 2.36", "Al7": "N17 1.84, N118 1.86, N22 1.92, N19 2.06", "Ga8": "N20 1.93, N120 1.95, N21 1.96, N18 1.98", "Ga10": "N20 1.93, N118 1.94, N22 1.99, N24 2.06", "N118": "Al7 1.86, Ga10 1.94, Ga6 1.95", "N120": "Ga4 1.91, Ga8 1.95, Ga6 1.97"}, "bader_charges_e": {"Ga4": 1.55, "Ga6": 1.59, "Al7": 2.47, "Ga8": 1.6, "Ga10": 1.59, "N118": -1.77, "N120": -1.47}, "gap_eV": {"r²SCAN+rVV10": 1.14, "HSE06-D3(BJ)": 1.97}, "band_edges_from_the_vacuum_eV": {"r²SCAN+rVV10": {"highest_filled": -5.49, "lowest_empty": -4.35}, "HSE06-D3(BJ)": {"highest_filled": -5.98, "lowest_empty": -4.01}}, "dipole_e_Å": 0.53}, {"state": "the path's start", "is": "a minimum", "energy_eV": 0.59, "lengths_Å": {"N118–N120": 3.33, "N118–Ga6": 2.09, "N118–Al7": 1.96, "N118–Ga10": 1.99, "N120–Ga4": 1.93, "N120–Ga6": 1.97, "N120–Ga8": 1.95}}, {"state": "saddle 1", "is": "a saddle", "energy_eV": 0.77, "lengths_Å": {"N118–N120": 3.54, "N118–Ga6": 2.5, "N118–Al7": 1.89, "N118–Ga10": 1.93, "N120–Ga4": 1.94, "N120–Ga6": 1.97, "N120–Ga8": 1.96}, "angles_deg": {"Ga6–N118–N120": 33, "Al7–N118–N120": 120, "Ga10–N118–N120": 80, "Ga4–N120–N118": 135, "Ga6–N120–N118": 43, "Ga8–N120–N118": 89}, "imaginary_wavenumber_per_cm": 220, "bonded_neighbours_Å": {"Ga4": "N120 1.94, N16 1.94, N18 1.96, N14 2.30", "Ga6": "N120 1.97, N20 1.98, N17 2.10, N16 2.15", "Al7": "N118 1.89, N17 1.90, N22 1.91, N19 1.95", "Ga8": "N20 1.96, N120 1.96, N21 1.97, N18 1.98", "Ga10": "N20 1.91, N118 1.93, N22 1.98, N24 1.98", "N118": "Al7 1.89, Ga10 1.93", "N120": "Ga4 1.94, Ga8 1.96, Ga6 1.97"}, "bader_charges_e": {"Ga4": 1.54, "Ga6": 1.61, "Al7": 2.47, "Ga8": 1.6, "Ga10": 1.64, "N118": -1.37, "N120": -1.44}, "moments_muB": {"cell": 0.0, "N118": 0.78, "Ga5": -0.53, "N22": 0.11}, "gap_eV": {"r²SCAN+rVV10": 0.81, "HSE06-D3(BJ)": 1.35}, "dipole_e_Å": 0.57, "other_bonds_since_the_reactants": "Ga6–N17 formed"}, {"state": "intermediate 1", "is": "a minimum", "energy_eV": 0.05, "lengths_Å": {"N118–N120": 4.87, "N118–Ga6": 3.97, "N118–Al7": 1.97, "N118–Ga10": 2.06, "N120–Ga4": 1.97, "N120–Ga6": 1.95, "N120–Ga8": 1.96}, "other_bonds_since_the_reactants": "Ga6–N17 and Al12–N118 formed"}, {"state": "saddle 2", "is": "a saddle", "energy_eV": 2.5, "lengths_Å": {"N118–N120": 2.15, "N118–Ga6": 2.35, "N118–Al7": 1.98, "N118–Ga10": 1.88, "N120–Ga4": 3.31, "N120–Ga6": 1.93, "N120–Ga8": 2.12}, "angles_deg": {"Ga6–N118–N120": 50, "Al7–N118–N120": 133, "Ga10–N118–N120": 92, "Ga4–N120–N118": 138, "Ga6–N120–N118": 70, "Ga8–N120–N118": 109}, "imaginary_wavenumber_per_cm": 412, "bonded_neighbours_Å": {"Ga4": "N18 1.96, N16 1.98, N14 2.07", "Ga6": "N120 1.93, N20 1.99, N17 2.02, N16 2.04, N118 2.35", "Al7": "N17 1.88, N22 1.89, N118 1.98, N19 2.08", "Ga8": "N20 1.92, N18 1.99, N21 2.00, N120 2.12", "Ga10": "N118 1.88, N20 1.93, N24 1.99, N22 2.00", "N118": "Ga10 1.88, Ga6 2.35, Al7 1.98", "N120": "Ga6 1.93, Ga8 2.12"}, "bader_charges_e": {"Ga4": 1.12, "Ga6": 1.64, "Al7": 2.45, "Ga8": 1.54, "Ga10": 1.63, "N118": -1.39, "N120": -0.92}, "moments_muB": {"cell": 0.0, "Ga4": -0.48, "Ga5": 0.48, "N120": 0.37, "N118": -0.33}, "gap_eV": {"r²SCAN+rVV10": 1.09, "HSE06-D3(BJ)": 1.54}, "dipole_e_Å": 0.4, "other_bonds_since_the_reactants": "Ga6–N17 formed"}, {"state": "intermediate 2", "is": "a minimum", "energy_eV": -0.09, "lengths_Å": {"N118–N120": 1.16, "N118–Ga6": 2.91, "N118–Al7": 2.04, "N118–Ga10": 3.27, "N120–Ga4": 4.6, "N120–Ga6": 2.25, "N120–Ga8": 4.46}, "stiff_vibrations_per_cm": [1910], "bonded_neighbours_Å": {"Ga4": "N18 2.13, N16 2.14, N14 2.26", "Ga6": "N20 1.91, N16 1.92, N17 1.96, N120 2.25", "Al7": "N22 1.84, N19 1.87, N17 1.88, N118 2.04", "Ga8": "N21 1.86, N18 1.86, N20 1.87", "Ga10": "N24 2.10, N20 2.21, N22 2.29", "N118": "N120 1.16, Al7 2.04", "N120": "N118 1.16, Ga6 2.25"}, "bader_charges_e": {"Ga4": 0.64, "Ga6": 1.58, "Al7": 2.49, "Ga8": 1.57, "Ga10": 0.63, "N118": -0.46, "N120": -0.24}, "moments_muB": {"cell": -2.0, "Ga5": -0.54, "N118": -0.36, "N120": -0.35, "Ga6": -0.13}, "gap_eV": {"r²SCAN+rVV10": 1.02, "HSE06-D3(BJ)": 1.44}, "dipole_e_Å": 0.57, "other_bonds_since_the_reactants": "Ga6–N17 formed"}, {"state": "saddle 3", "is": "a saddle", "energy_eV": 0.04, "lengths_Å": {"N118–N120": 1.11, "N118–Ga6": 3.48, "N118–Al7": 2.09, "N118–Ga10": 3.48, "N120–Ga4": 5.87, "N120–Ga6": 3.43, "N120–Ga8": 5.67}, "angles_deg": {"Ga6–N118–N120": 78, "Al7–N118–N120": 145, "Ga10–N118–N120": 99, "Ga4–N120–N118": 109, "Ga6–N120–N118": 83, "Ga8–N120–N118": 88}, "imaginary_wavenumber_per_cm": 90, "stiff_vibrations_per_cm": [2168], "bonded_neighbours_Å": {"Ga4": "N16 2.11, N18 2.11, N14 2.24", "Ga6": "N16 1.95, N20 1.96, N17 2.04", "Al7": "N22 1.82, N19 1.85, N17 1.86, N118 2.09", "Ga8": "N20 1.86, N21 1.86, N18 1.87", "Ga10": "N24 2.14, N20 2.16, N22 2.26", "N118": "N120 1.11, Al7 2.09", "N120": "N118 1.11"}, "bader_charges_e": {"Ga4": 0.66, "Ga6": 1.15, "Al7": 2.5, "Ga8": 1.58, "Ga10": 0.62, "N118": -0.32, "N120": 0.11}, "moments_muB": {"cell": 0.0, "Ga5": -0.51, "Ga6": 0.46}, "gap_eV": {"r²SCAN+rVV10": 0.78, "HSE06-D3(BJ)": 1.2}, "dipole_e_Å": 0.71, "other_bonds_since_the_reactants": "Ga6–N17 formed"}, {"state": "intermediate 3", "is": "a minimum", "energy_eV": -0.12, "lengths_Å": {"N118–N120": 1.1, "N118–Ga6": 3.61, "N118–Al7": 2.09, "N118–Ga10": 3.35, "N120–Ga4": 6.61, "N120–Ga6": 4.37, "N120–Ga8": 6.4}, "stiff_vibrations_per_cm": [2266], "bonded_neighbours_Å": {"Ga4": "N16 2.11, N18 2.11, N14 2.24", "Ga6": "N16 1.97, N20 1.98, N17 2.05", "Al7": "N22 1.82, N17 1.85, N19 1.86, N118 2.09", "Ga8": "N20 1.86, N21 1.86, N18 1.86", "Ga10": "N20 2.12, N24 2.15, N22 2.21", "N118": "N120 1.10, Al7 2.09", "N120": "N118 1.10"}, "bader_charges_e": {"Ga4": 0.67, "Ga6": 1.08, "Al7": 2.5, "Ga8": 1.58, "Ga10": 0.66, "N118": -0.33, "N120": 0.16}, "moments_muB": {"cell": 0.0, "Ga5": -0.51, "Ga6": 0.5}, "gap_eV": {"r²SCAN+rVV10": 0.78, "HSE06-D3(BJ)": 1.18}, "dipole_e_Å": 0.74, "other_bonds_since_the_reactants": "Ga6–N17 formed"}, {"state": "the path's end", "is": "no minimum, but the point to which the atoms were dragged", "energy_eV": 0.32, "lengths_Å": {"N118–N120": 1.09, "N118–Ga6": 4.66, "N118–Al7": 3.73, "N118–Ga10": 4.35, "N120–Ga4": 7.3, "N120–Ga6": 5.44, "N120–Ga8": 7.31}, "other_bonds_since_the_reactants": "Ga6–N17 formed"}, {"state": "the surface after the step", "is": "a minimum", "bonded_neighbours_Å": {"Ga4": "N16 2.11, N18 2.11, N14 2.24", "Ga6": "N16 1.97, N20 1.98, N17 2.06", "Al7": "N22 1.80, N17 1.83, N19 1.83", "Ga8": "N20 1.86, N21 1.86, N18 1.87", "Ga10": "N20 2.14, N24 2.17, N22 2.25"}, "bader_charges_e": {"Ga4": 0.68, "Ga6": 1.08, "Al7": 2.45, "Ga8": 1.58, "Ga10": 0.62}, "moments_muB": {"cell": 0.0, "Ga6": 0.52, "Ga5": -0.51}, "gap_eV": {"r²SCAN+rVV10": 0.84, "HSE06-D3(BJ)": 1.19}, "band_edges_from_the_vacuum_eV": {"r²SCAN+rVV10": {"highest_filled": -4.93, "lowest_empty": -4.08}, "HSE06-D3(BJ)": {"highest_filled": -5.02, "lowest_empty": -3.83}}, "dipole_e_Å": 0.58, "other_bonds_since_the_reactants": "Ga6–N17 formed"}, {"state": "the leaving gas", "is": "a molecule of N₂", "lengths_Å": {"N118–N120": 1.09}, "stiff_vibrations_per_cm": [2431], "bonded_neighbours_Å": {"N118": "N120 1.09", "N120": "N118 1.09"}, "bader_charges_e": {"N118": 0.0, "N120": 0.0}, "homo_lumo_gap_eV": {"r²SCAN+rVV10": 9.16, "HSE06-D3(BJ)": 10.84}}]}, "structures": {"about": "Positions in Å of the reacting groups and the atoms that hold them, with the vacuum along +z. The slab is periodic in its plane, so two bonded atoms may be printed a cell apart. The minima and saddles are r²SCAN+rVV10's.", "the path's start": "Ga4 6.21 1.85 16.48; Ga6 3.85 3.34 16.73; Al7 1.11 4.81 16.36; Ga8 6.30 4.53 16.38; Ga10 3.59 6.19 16.34; N14 7.31 0.04 15.72; N16 4.41 1.46 15.82; N17 1.81 3.20 15.71; N18 7.41 3.11 15.58; N19 -0.79 4.84 15.97; N20 4.55 4.78 15.52; N21 7.24 6.14 15.72; N22 1.79 6.38 15.54; N24 4.58 7.88 15.96; N118 2.68 4.87 17.53; N120 5.58 3.24 17.66", "saddle 1": "Ga4 6.15 1.87 16.49; Ga6 3.77 3.35 16.58; Al7 1.10 4.83 16.40; Ga8 6.26 4.56 16.37; Ga10 3.59 6.24 16.36; N14 7.31 0.03 15.73; N16 4.40 1.46 15.77; N17 1.84 3.20 15.77; N18 7.38 3.12 15.61; N19 -0.80 4.83 15.97; N20 4.53 4.82 15.50; N21 7.23 6.14 15.72; N22 1.80 6.37 15.51; N24 4.59 7.90 15.94; N118 2.50 5.25 17.60; N120 5.45 3.28 17.62", "saddle 2": "Ga4 6.35 1.56 16.52; Ga6 3.73 3.30 16.43; Al7 1.28 4.82 16.47; Ga8 6.08 4.64 16.44; Ga10 3.64 6.20 16.29; N14 7.35 -0.02 15.62; N16 4.49 1.50 15.85; N17 1.84 3.18 15.75; N18 7.24 3.15 15.79; N19 -0.75 4.83 16.04; N20 4.51 4.77 15.34; N21 7.22 6.13 15.74; N22 1.80 6.37 15.52; N24 4.62 7.88 15.89; N118 2.86 5.13 17.62; N120 4.69 4.05 17.92", "saddle 3": "Ga4 6.39 1.51 16.82; Ga6 3.67 3.12 16.48; Al7 0.87 4.82 16.16; Ga8 6.34 4.68 15.99; Ga10 3.72 6.33 16.83; N14 7.39 -0.07 15.59; N16 4.51 1.48 15.85; N17 1.77 3.25 15.75; N18 7.28 3.09 15.73; N19 -0.95 4.83 15.86; N20 4.51 4.70 15.66; N21 7.25 6.25 15.60; N22 1.79 6.30 15.66; N24 4.69 7.95 15.82; N118 1.05 4.59 18.23; N120 1.59 4.07 19.04", "the surface after the step": "Ga4 6.39 1.52 16.82; Ga6 3.67 3.13 16.53; Al7 0.88 4.82 16.02; Ga8 6.34 4.69 15.98; Ga10 3.69 6.29 16.84; N14 7.39 -0.07 15.59; N16 4.52 1.48 15.86; N17 1.77 3.24 15.75; N18 7.28 3.10 15.73; N19 -0.95 4.83 15.88; N20 4.51 4.70 15.66; N21 7.26 6.26 15.61; N22 1.80 6.32 15.63; N24 4.69 7.94 15.83"}, "notes_on_the_results": {"doubts": ["The path's start lies 0.59 eV above the surface before the step. No path up to it was converged, so a higher saddle may lie there.", "The total spin changes between the surface before the step and the path's start. The crossing between the spin states wasn't calculated, and may lie higher or slow the step.", "The total spin changes between the path's start and saddle 1. The crossing between the spin states wasn't calculated, and may lie higher or slow the step.", "The total spin changes between saddle 2 and intermediate 2. The crossing between the spin states wasn't calculated, and may lie higher or slow the step.", "The total spin changes between intermediate 2 and saddle 3. The crossing between the spin states wasn't calculated, and may lie higher or slow the step.", "The program warned of the electronic state or energy of the path's start (unconfirmed state).", "The program warned of the electronic state or energy of saddle 1 (unconfirmed state).", "The program warned of the electronic state or energy of intermediate 1 (unconfirmed state).", "The program warned of the electronic state or energy of saddle 2 (unconfirmed state).", "The program warned of the electronic state or energy of intermediate 2 (changed order, unconfirmed state).", "The program warned of the electronic state or energy of saddle 3 (unconfirmed state).", "The program warned of the electronic state or energy of intermediate 3 (unconfirmed state).", "The program warned of the electronic state or energy of the path's end (unconfirmed state)."]}, "run_times": ["relaxations with the learned potential PET-MAD and D3(BJ) (120 atoms): 54 s on 8 vCPUs (AMD EPYC).", "search for the step's paths with the learned potential PET-MAD and D3(BJ), 2 runs (120 atoms): 2,152 to 5,708 s each on 16 vCPUs (AMD EPYC, Intel Xeon).", "r²SCAN+rVV10 relaxation in our DFT code, with the learned potential PET-MAD choosing the steps, 4 runs (118 to 120 atoms): 132 to 595 s each on 16 vCPUs (AMD EPYC, AMD EPYC 9755, Intel Xeon).", "r²SCAN+rVV10 single point in our DFT code, with a search for lower electronic states, 13 runs (118 to 120 atoms): 184 to 2,749 s each on 16 vCPUs (AMD EPYC, AMD EPYC 9755, Intel Xeon, Intel Xeon 6975P-C).", "r²SCAN+rVV10 search for saddles and their ends in our DFT code, with the learned potential PET-MAD choosing the steps, 2 runs (120 atoms): 33,784 to 54,106 s each on 16 vCPUs (Intel Xeon).", "search for the lowest product with the learned potential PET-MAD and D3(BJ) (120 atoms): 243 s on 16 vCPUs (AMD EPYC).", "r²SCAN+rVV10 relaxation of a molecule in our DFT code, with the learned potential PET-MAD choosing the steps, 2 runs (2 atoms): 30 to 37 s each on 8 vCPUs (Intel Xeon).", "r²SCAN+rVV10 single point of a molecule in our DFT code, with a search for lower electronic states, 2 runs (2 atoms): 21 to 43 s each on 8 vCPUs (Intel Xeon, Intel Xeon 6975P-C).", "rev-vdW-DF2 single point of a molecule in our DFT code, with a search for lower electronic states, 2 runs (2 atoms): 29 to 34 s each on 8 vCPUs (Intel Xeon).", "RPBE single point of a molecule in our DFT code, with a search for lower electronic states, 2 runs (2 atoms): 7 to 17 s each on 8 vCPUs (AMD EPYC, Intel Xeon).", "HSE06-D3(BJ) single point of a molecule in our DFT code, with a search for lower electronic states, 2 runs (2 atoms): 28 s each on 8 vCPUs (Intel Xeon).", "rev-vdW-DF2 single point in our DFT code, with a search for lower electronic states, 3 runs (118 to 120 atoms): 130 to 357 s each on 16 vCPUs (AMD EPYC, AMD EPYC 9755).", "RPBE single point in our DFT code, with a search for lower electronic states, 3 runs (118 to 120 atoms): 209 to 537 s each on 16 vCPUs (AMD EPYC 9755, Intel Xeon).", "HSE06-D3(BJ) single point in our DFT code, with a search for lower electronic states, 3 runs (118 to 120 atoms): 26 to 44 s each on one H100.", "r²SCAN+rVV10 force constants by finite differences in our DFT code, 8 runs (118 to 120 atoms): 1,882 to 16,829 s each on 16 vCPUs (AMD EPYC, Intel Xeon, Intel Xeon 6975P-C, Intel Xeon Platinum 8488C).", "r²SCAN+rVV10 force constants by finite differences in our DFT code, 2 runs (2 atoms): 47 to 65 s each on 8 vCPUs (Intel Xeon).", "rev-vdW-DF2 single points on 6 structures in our DFT code, with a search for lower electronic states (120 atoms): 2,986 s on 16 vCPUs (Intel Xeon 6975P-C).", "RPBE single points on 6 structures in our DFT code, with a search for lower electronic states (120 atoms): 4,071 s on 16 vCPUs (Intel Xeon Platinum 8488C).", "HSE06-D3(BJ) single points on 6 structures in our DFT code, with a search for lower electronic states (120 atoms): 187 s on one H100."]}